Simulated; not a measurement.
{"formula": "PdRuO4", "space_group": "Cmmm", "property": "magnetic moments under pressure", "method": {"name": "r²SCAN, from cells of slightly less and more volume with the shape and atoms relaxed, at 0 K", "program": "dft", "known_error": "In our tests of r²SCAN on three strongly magnetic metals, the net moment's fall with pressure was within 12% of the measured one in two of them, but three times too small in YFe₂, and in 29 crystals whose d ln m/d ln V was 1 or more, another meta-GGA found no magnetic order in half, and typically differed by a factor of two in the rest."}, "notes": ["The remaining notes are on the crystal's structure and ground state.", "Without a U, r²SCAN can turn an insulating oxide or halide with moments into a metal.", "r²SCAN can give a metal moments that are too large, or that the real one lacks, and can choose the wrong order."], "caution": "Some of these results are doubtful; see the notes after them.", "structure": {"cell": {"a": 6.417, "b": 6.397, "c": 3.11}, "sites": [["Pd", "2a", 0, 0, 0], ["Ru", "2c", 0.5, 0, 0.5], ["O", "4h", 0.1975, 0, 0.5], ["O", "4i", 0, 0.3119, 0]], "relaxed_in": "r²SCAN", "starting_structure": "a calculated one from the Open Quantum Materials Database"}, "values": {"log_moment_slope_with_log_volume": 0.98, "hydrostatic_bulk_modulus_GPa": 236}, "ground_state": {"method": "r²SCAN", "program": "dft", "energy_above_hull_meV_per_atom": 0, "magnetic_order": "antiferromagnetic"}, "notes_on_the_results": {"notes": ["With 2% less and more volume (steps of 0.02 in ln V), and the shape and atoms relaxed, in the same magnetic order, the pressure changes by +4.96 and −4.49 GPa, which is a bulk modulus of 236 GPa. Each 1% of volume changes a by 0.39%, b by 0.44% and c by 0.18%.", "The integral of the spin density's size, which is 0.27 μB per atom, changes by −1.99% when squeezed and by +1.95% when stretched, so d ln m/d ln V is 0.98.", "Its elastic constants didn't settle whether the structure is mechanically stable, and these results are for it with its symmetry kept.", "The remaining notes are on the crystal's structure and ground state.", "The ground state leaves out spin–orbit coupling, which is strong on Ru, and can change or remove the moments, and with them the order and any gap."]}, "run_times": {"this_property": ["r²SCAN relaxation in a fixed cell, 6 runs (12 atoms, 9×9×9 k-mesh, spin-polarised): from 17 s (1 step) to 34 s (4 steps) on 16 vCPUs (AMD EPYC), summing to 2.5 min."]}}